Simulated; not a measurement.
{"formula": "Au(AsF6)F", "space_group": "P2_1/c", "property": "electric field gradients and quadrupole couplings", "method": {"name": "r²SCAN+rVV10", "program": "dft", "known_error": "These runs use the DFT code's usual PAW data, as the ground state did."}, "notes": ["The gradients are for atoms at rest. Vzz is the tensor's principal value of largest size. A coupling is the size of eQVzz/h, for the isotope's tabulated quadrupole moment Q (Stone, IAEA, INDC(NDS)-0833, 2021). A site's number counts its element's sites in the structure's order.", "Spin–orbit coupling is left out, which can move the gradients at and beside Au. In our tests it moved some heavy elements' by next to nothing, and Bi's in Bi₂Se₃ by over half.", "The gradients are those of the magnetic state, whose order, uneven filling of the orbitals or slight distortion can give a site a gradient or an asymmetry that the structure's symmetry forbids. Where it makes a site's atoms differ, the largest is given. An NQR line leaves out the hyperfine field of that order, which would split it.", "The remaining notes are on the crystal's structure and ground state.", "Without a U, the gap in r²SCAN+rVV10 of a compound with moments on an open d shell can be several times too narrow.", "With spin–orbit coupling a gap in r²SCAN+rVV10 is usually too narrow, so it needn't be nearer the real one than the gap without.", "r²SCAN+rVV10 can choose the wrong magnetic order, or give one to a crystal that really has none."], "caution": "The crystal's structure or ground state is in some doubt; see the notes after the results.", "structure": {"cell": {"a": 7.617, "b": 9.365, "c": 7.751, "beta": 110}, "sites": [["Au", "4e", 0.1888, 0.2508, 0.39], ["As", "4e", 0.3272, 0.5546, 0.1897], ["F", "4e", 0.1755, 0.6973, 0.1341], ["F", "4e", 0.1702, 0.0255, 0.7944], ["F", "4e", 0.1792, 0.0263, 0.4769], ["F", "4e", 0.1766, 0.177, 0.1362], ["F", "4e", 0.4546, 0.6268, 0.3962], ["F", "4e", 0.4634, 0.626, 0.0773], ["F", "4e", 0.4507, 0.1025, 0.7349]], "relaxed_in": "r²SCAN+rVV10", "starting_structure": "a guess, made by putting other elements into another crystal's structure, and relaxing or resizing it with learned potentials"}, "values": {"sites": {"Au": {"Vzz_1e21_V_per_m2": -20.9, "asymmetry": 0.47, "Vzz_axis": "at 85° to its shortest bond (to F)", "isotope": "197Au", "quadrupole_coupling_size_MHz": 276, "highest_NQR_line_MHz": 143}, "As": {"Vzz_1e21_V_per_m2": -4.45, "asymmetry": 0.37, "isotope": "75As", "quadrupole_coupling_size_MHz": 33.5, "highest_NQR_line_MHz": 17.1}, "F1": {"Vzz_1e21_V_per_m2": 20.8, "asymmetry": 0.04}, "F2": {"Vzz_1e21_V_per_m2": 17.9, "asymmetry": 0.48}, "F3": {"Vzz_1e21_V_per_m2": 18.3, "asymmetry": 0.42}, "F4": {"Vzz_1e21_V_per_m2": 22.4, "asymmetry": 0.3}, "F5": {"Vzz_1e21_V_per_m2": 21.0, "asymmetry": 0.05}, "F6": {"Vzz_1e21_V_per_m2": 21.0, "asymmetry": 0.05}, "F7": {"Vzz_1e21_V_per_m2": 20.3, "asymmetry": 0.06}}}, "ground_state": {"method": "r²SCAN+rVV10", "program": "dft", "energy_above_hull_meV_per_atom": 10, "magnetic_order": "antiferromagnetic"}, "notes_on_the_results": {"notes": ["By Löwdin's projections in the DFT code, Au's d orbitals hold 9.23 electrons, and dxy + dx²−y² − (dxz + dyz)/2 − dz² is −0.60, with z along the axis of Vzz. These counts move charge from anions to cations, so they compare only between sites with like neighbours, and to about 0.03 electron. A positive imbalance makes Vzz more positive, but uneven p orbitals, which aren't counted, often outweigh it.", "The gradient at Au is less sure than the known error says. Those of linear gold(I) were 11 to 38% too small, and those of square-planar gold(III) up to 1.9 mm/s off, most of all where the measured one is near zero.", "The remaining notes are on the crystal's structure and ground state.", "Learned potentials relaxed some other structures of this formula and put them higher, and DFT didn't calculate them, so one may still be lower.", "The ground state's band edges weren't searched for again with spin–orbit coupling, so its gap with that may be too wide."]}, "run_times": {"this_property": ["r²SCAN+rVV10 single point with electric field gradients (36 atoms, 72 k-points, spin-polarised): 3.4 min on 16 vCPUs (Intel Xeon).", "r²SCAN+rVV10 single point (36 atoms, 72 k-points, spin-polarised): 3.1 min on 16 vCPUs (AMD EPYC).", "Together these used 1.7 vCPU-hours."]}}